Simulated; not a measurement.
{"formula": "Ta4SiSe8", "space_group": "F-43m", "property": "electric field gradients and quadrupole couplings", "method": {"name": "r²SCAN", "program": "dft", "known_error": "In our tests on 74 crystals, 83 quadrupole couplings of various elements lay typically 10% from the measured ones, and within 25% four times in five, though small ones can be far off."}, "notes": ["The gradients are for atoms at rest. Vzz is the tensor's principal value of largest size. A coupling is the size of eQVzz/h, for the isotope's tabulated quadrupole moment Q (Stone, IAEA, INDC(NDS)-0833, 2021). A site's number counts its element's sites in the structure's order.", "Spin–orbit coupling is left out, which can move the gradients at and beside Ta. In our tests it moved some heavy elements' by next to nothing, and Bi's in Bi₂Se₃ by over half."], "caution": "Some of these results are doubtful; see the notes after them.", "structure": {"cell": {"a": 10.399}, "sites": [["Ta", "16e", 0.3988, 0.3988, 0.3988], ["Si", "4a", 0, 0, 0], ["Se", "16e", 0.1327, 0.1327, 0.1327], ["Se", "16e", 0.6362, 0.6362, 0.6362]], "relaxed_in": "r²SCAN", "starting_structure": "a guess, made by putting other elements into a structure that a learned potential had relaxed, and scaling its cell"}, "values": {"sites": {"Ta": {"Vzz_1e21_V_per_m2": 2.58, "asymmetry": 0.0, "Vzz_axis": "along ⟨111⟩", "isotope": "181Ta", "quadrupole_coupling_size_MHz": 197, "highest_NQR_line_MHz": 42.3}, "Si": {"Vzz_1e21_V_per_m2": 0.0}, "Se1": {"Vzz_1e21_V_per_m2": 27.8, "asymmetry": 0.0}, "Se2": {"Vzz_1e21_V_per_m2": 1.85, "asymmetry": 0.0}}}, "ground_state": {"method": "r²SCAN", "program": "dft", "energy_above_hull_meV_per_atom": 130, "magnetic_order": "none"}, "notes_on_the_results": {"notes": ["Among the atoms of Ta, Vzz lies along 4 different directions.", "By Löwdin's projections, Ta's d orbitals hold 3.98 electrons, and dxy + dx²−y² − (dxz + dyz)/2 − dz² is +0.07, with z along the axis of Vzz. These counts move charge from anions to cations, so they compare only between sites with like neighbours, and to about 0.03 electron. A positive imbalance makes Vzz more positive, but uneven p orbitals, which aren't counted, often outweigh it.", "At Se1 and Se2, a coarser mesh of k-points may change the gradient by up to a quarter, or by 0.04 × 10²¹ V/m² where it is small."]}, "run_times": {"this_property": ["r²SCAN single point with electric field gradients, 2 runs (13 atoms): 17 s (7×7×7 k-mesh) and 30 s (9×9×9 k-mesh) on 4 vCPUs (AMD EPYC).", "r²SCAN single point (13 atoms, 7×7×7 k-mesh): 29 s on 4 vCPUs (AMD EPYC).", "Together these used 5.1 vCPU-minutes."]}}